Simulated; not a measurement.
{"fragment": "star-C4", "formula": "C4", "abbreviations": {"star-C4": "three bare carbon atoms around a fourth, C4"}, "face": "Rh(211)", "about": "Part of a survey of atoms and small clusters of C, B, Si and P, some with N or O, which a precursor or co-reactant might leave in the thermal atomic layer deposition of Rh on itself. The slab was cut from the crystal at rev-vdW-DF2's lattice (a = 3.811 Å), and is 8.4 Å thick, with its lowest 50% of atoms held. It has (111) terraces three atoms wide, between (100) steps. In rev-vdW-DF2's tests of this slab with Cl, CO and an adatom, a finer k-mesh than the energies' moved an energy of adsorption by up to 0.02 eV (1.3%), a wider cell (where the site was the same) by 0.006 eV (0.4%), and more held layers by 0.03 eV (1.7%), where the percentages are of those energies' mean size. The clean slab has no moment in rev-vdW-DF2, but r²SCAN+rVV10 has a magnetic state that is 2 meV an atom lower, which isn't used.", "method": "Plane-wave PAW DFT. rev-vdW-DF2 made the structures and vibrations, from starts that learned potentials proposed, and r²SCAN+rVV10, optB88-vdW and RPBE are single points on those structures. optB88-vdW is close kin to rev-vdW-DF2, so their agreement shows little, and RPBE has no dispersion, so it binds large fragments too weakly. A star marks what is adsorbed. Each fragment is alone in its cell on a clean face, where a film that grows is crowded and rough. Energies are electronic, with no zero-point energy unless they say so. The slab is Rh72, with its lowest 36 atoms held, in a cell of 1.07 nm² by 22.5 Å, with a dipole correction. Its k-mesh is 2×2 shifted for structures and 3×3 for energies, which are extrapolated from a Gaussian smearing of 0.2 eV. Each energy had a search for lower electronic states. rev-vdW-DF2's also tested for a magnet, and the other methods have spin only where it found one. Free molecules and solids were relaxed in rev-vdW-DF2 too, in cells and meshes of their own, and each method has one cutoff for them and the slab. Atoms count as bonded within 1.22 times the sum of their covalent radii plus 0.1 Å, and hollows of different stacking aren't told apart. Wavenumbers are with the slab held still, so by the reduced mass the stretch of a bond to one of its atoms is too low, by up to about half where that atom is much the lighter.", "search": "The learned potential PET-MAD relaxed 112 starts, which were made by docking it at random sites. It then tried 64 changes to the lowest. Another learned potential relaxed 144 more starts. DFT relaxed 4 of the proposed structures.", "known_errors": ["Against 9 binding energies of H, O and small molecules on Ru, Rh and Ir, derived from measurements, the mean absolute error was 0.33 eV (29% of the mean size) in rev-vdW-DF2, 0.49 (43%) in r²SCAN+rVV10, 0.33 (29%) in optB88-vdW and 0.29 (25%) in RPBE. In rev-vdW-DF2, all of them were too strong. RPBE's error is mostly that of NH₃ and two alkanes, which it binds too weakly or not at all. In rev-vdW-DF2, 7 differences between them of over 0.2 eV (0.61 on average) were 25% off, and 100% had the right sign. So rev-vdW-DF2 missed our pass mark (0.2 eV and 25%, with differences under 50% off and 85% right in sign). Trends between faces are barely tested. No measured case had a halogen, a precursor or a large ligand, or was on Mo or a compound.", "No measured case had B, Si, P, a bare cluster or a C–C scission, and the error in an energy of formation grows with each atom.", "A random 75 early fragments were searched again, about three times as hard and from another seed. In rev-vdW-DF2 that found a state over 0.1 eV lower (3% of a mean formation energy) in 6 of them, by at most 0.8 eV. The larger ones among them had had about 50 to 65 starts on PET-MAD, where later ones have 112."], "first_starts_that_became_something_else_on_PET-MAD": {"CCCC*": 18, "cyclo[C(C)CC]*": 3, "CCC* + C*": 2}, "formation_energy_eV": {"reaction": "4 CH4(g) → star-C4* + 8 H2(g)", "rev-vdW-DF2": 6.51, "r²SCAN+rVV10": 6.96, "optB88-vdW": 6.77, "RPBE": 7.97, "range": "1.46 eV, 21% of their mean size (0.45 eV without RPBE)", "signs": "agree"}, "formation_energy_per_atom_eV": {"rev-vdW-DF2": 1.63, "r²SCAN+rVV10": 1.74, "optB88-vdW": 1.69, "RPBE": 1.99}, "in_rev-vdW-DF2": {"bonded": "C to 4 Rh; C to 2 Rh (×2); C to 3 Rh", "bonds_to_the_slab_Å": {"C1–Rh(s)": [2.0, 2.07, 2.27, 2.32], "C2–Rh(s)": [2.15, 2.53], "C3–Rh(s)": [1.94, 1.95, 2.17], "C4–Rh(s)": [1.92, 1.97]}, "own_bonds_Å": {"C1–C2": 1.49, "C2–C3": 1.45, "C2–C4": 1.48}, "bader_charge_e": -0.98, "bader_charges_e": {"C1": -0.36, "C2": -0.02, "C3": -0.31, "C4": -0.29}, "work_function_eV": {"clean": 5.15, "with_it": 5.28}, "d_band_centre_of_the_bonded_atoms_when_clean_eV": -1.75, "largest_move_of_a_slab_atom_Å": 0.32, "wavenumbers_cm-1": "217 252 329 385 442 511 561 582 654 929 978 1128", "poses_and_their_eV_above_it_on_the_structures_mesh": [["C to 4 Rh; C to 2 Rh (×2); C to 3 Rh", 0.0], ["C to 2 Rh (×2); C to 4 Rh; C to 3 Rh", 0.0], ["C to 2 Rh; C to 1 Rh; C to 3 Rh (×2)", 0.02], ["C to 4 Rh (×2); C to 2 Rh; C to 3 Rh", 0.06]], "structure_Å": "C1 0.00 0.00 0.25; C2 -0.57 1.30 0.71; C3 0.20 2.46 0.30; C4 -2.04 1.24 0.78; Rh(s) -0.65 1.46 -1.43; Rh(s) 1.45 -0.23 -1.21; Rh(s) -2.20 -0.50 0.02; Rh(s) 0.01 -2.00 0.08; Rh(s) 1.93 2.34 -0.60; Rh(s) -0.29 4.10 -0.61; Rh(s) -3.90 1.52 0.16"}, "run_times": ["a search for a fragment's poses with the learned potential PET-MAD (76 atoms): 322 s on 16 vCPUs (AMD EPYC).", "relaxations with a learned potential, and not DFT (76 atoms): 19 s on one shared H100.", "rev-vdW-DF2 relaxation of a slab, 5 runs (72 to 76 atoms): 34 to 140 s each on 16 vCPUs (AMD EPYC, Intel Xeon).", "rev-vdW-DF2 single point on a slab, with a search for lower electronic states, 4 runs (72 to 76 atoms): 15 to 341 s each on 16 vCPUs (AMD EPYC).", "r²SCAN+rVV10 single point on a slab, with a search for lower electronic states, 2 runs (72 to 76 atoms): 139 to 288 s each on 16 vCPUs (AMD EPYC, Intel Xeon).", "optB88-vdW single point on a slab, with a search for lower electronic states, 2 runs (72 to 76 atoms): 33 to 46 s each on 16 vCPUs (AMD EPYC).", "RPBE single point on a slab, with a search for lower electronic states, 2 runs (72 to 76 atoms): 38 to 144 s each on 16 vCPUs (AMD EPYC, Intel Xeon).", "rev-vdW-DF2 force constants of an adsorbate by finite differences in the DFT code (76 atoms): 349 s on 16 vCPUs (AMD EPYC)."]}